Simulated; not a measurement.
{"formula": "Au", "space_group": "R-3m", "property": "plasma frequency and Fermi velocity", "method": {"name": "r²SCAN", "program": "The DFT code and BoltzTraP2 26.3.1", "known_error": "In our tests on 28 metals, its plasma frequencies missed the measured ones by 13% in the median and were mostly too high, most of all in the magnets Fe and FeSn, at 1.7 and 2.6 times the measured."}, "notes": ["BoltzTraP2 interpolated the bands from 494 irreducible k-points. The sums over the Fermi surface are at 300 K, without spin–orbit coupling. The plasma frequency is Drude's, unscreened. All electrons are taken to have one mean free path λ, which isn't calculated. Correlations that make electrons heavier are left out."], "structure": {"cell": {"a": 2.9, "c": 21.702}, "sites": [["Au", "3a", 0, 0, 0], ["Au", "6c", 0, 0, 0.2224]], "relaxed_in": "r²SCAN", "starting_structure": "a calculated one from the Open Quantum Materials Database"}, "values": {"plasma_frequency_eV": 8.97, "rms_fermi_velocity_1e5_m_per_s": 13.8, "resistivity_times_mean_free_path_1e-16_ohm_m2": 8.58, "lowest_plasma_frequency_eV": 8.8, "highest_plasma_frequency_eV": 9.05, "resistivity_times_mean_free_path_along_best_axis_1e-16_ohm_m2": 8.15, "resistivity_times_mean_free_path_along_worst_axis_1e-16_ohm_m2": 9.58}, "measured": ["Measured on Au (Fm-3m): plasma energy 9 eV (Drude, interband term separate).", "Measured on Au (Fm-3m): plasma energy 9.01 eV (unscreened Drude value).", "Measured on Au (Fm-3m): plasma energy 9 eV (approximate, Drude plasma energy)."], "ground_state": {"method": "r²SCAN", "program": "dft", "energy_above_hull_meV_per_atom": 3, "magnetic_order": "none"}, "notes_on_the_results": {"notes": ["The plasma frequency is 9.05 eV in the ab plane and 8.80 along c, with a root mean square of 8.97. On their own k-mesh, these sums have 0.29 states per eV and atom at the Fermi level.", "The resistivity times λ is 8.15 × 10⁻¹⁶ Ω m² in the ab plane and 9.58 along c, with a harmonic mean of 8.58.", "The remaining notes are on the crystal's structure and ground state.", "r²SCAN puts another form of this element lower, and its energy above the hull is measured from that."]}, "run_times": {"this_property": ["r²SCAN single point with band energies, 3 runs (3 atoms, 1,024 k-points): from 10 s (bands at 169 k-points) to 13 s (bands at 320 k-points) on 4 vCPUs (AMD EPYC), summing to 36 s.", "BoltzTraP2, band interpolation and Boltzmann transport, 2 runs (3 atoms, 3 bands): 7 s (494 irreducible k-points) and 8 s (169 irreducible k-points) on 4 vCPUs (AMD EPYC).", "Together these used 3.4 vCPU-minutes."]}}